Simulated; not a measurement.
{"formula": "Sc5CuIn4", "space_group": "P4/mmm", "property": "magnetic ground state among collinear orders", "method": {"name": "r²SCAN", "program": "dft", "known_error": "On metals with no moment on V to Ni or in an f shell in our tests, it told rightly whether a magnet has a net moment or is an antiferromagnet in 4 of 7, gave moments to 7 of 18 that have no magnetic order, and made weak magnets' moments several times too large. Its competing phases and elements may have used any of our builds. Put on one zero, their energies agreed within 0.13 meV per atom in nine of ten, but about one magnetic run in fifty ended in another state."}, "notes": ["The moments are spins alone, and a site's is that within a sphere whose radius is about 0.4 of its atom's shortest bond.", "A label such as Sc1 counts that element's sites, in the structure's order.", "The polarisation is averaged over about 0.1 eV.", "r²SCAN can give a metal moments that are too large, or that the real one lacks, and can choose the wrong order."], "caution": "Some of these results are doubtful; see the notes after them.", "values": {"magnetic_order": "ferrimagnetic", "kind_of_order_is_decided_in_this_method": false, "net_moment_μB_per_formula_unit": 0.5, "magnetisation_T": 0.027, "site_moments_μB": {"Sc1": -0.38, "Sc2": 0.39}, "spin_polarisation_at_fermi_level_percent": 4, "list_of_orders": [{"order": "spins opposed in none of the Sc1–Sc1 pairs at 3.26 Å, all of the Sc1–Sc2 pairs at 4.27 Å and all of the Sc2–Sc2 pairs at 11.54 Å", "energy_meV_per_magnetic_atom": -5.5}, {"order": "the ground state's order (spins opposed in none of the Sc1–Sc1 pairs at 3.26 Å, all of the Sc1–Sc2 pairs at 4.27 Å and none of the Sc2–Sc2 pairs at 11.54 Å)", "energy_meV_per_magnetic_atom": -4.0}, {"order": "spins opposed in none of the Sc1–Sc1 pairs at 3.26 Å, half of the Sc1–Sc2 pairs at 4.27 Å and all of the Sc2–Sc2 pairs at 11.54 Å", "energy_meV_per_magnetic_atom": -0.7}, {"order": "parallel spins", "energy_meV_per_magnetic_atom": 0}]}, "structure": {"cell": {"a": 3.255, "c": 20.084}, "sites": [["Sc", "1a", 0, 0, 0], ["Sc", "2g", 0, 0, 0.2126], ["Sc", "2g", 0, 0, 0.4218], ["Cu", "1d", 0.5, 0.5, 0.5], ["In", "2h", 0.5, 0.5, 0.1064], ["In", "2h", 0.5, 0.5, 0.3176]], "relaxed_in": "r²SCAN", "starting_structure": "a calculated one from the Alexandria database"}, "ground_state": {"method": "r²SCAN", "program": "dft", "energy_above_hull_meV_per_atom": 17}, "notes_on_the_results": {"notes": ["By their coarse meshes of k-points, the list's energies can be several meV off.", "The magnetic order is undecided, since the lowest states are too close to rank with confidence. One of them has opposed spins and no net moment, and the values are for another. Spins are parallel out to 3.26 Å, and opposed in all of the Sc1–Sc2 pairs at 4.27 Å and in none of the Sc1–Sc1 pairs at 4.60 Å.", "This is the lowest state found from 15 collinear starts. The list's distances and energies, per magnetic atom, are from rougher runs with fewer k-points, on the structure relaxed from parallel spins. With the full k-points, and relaxed only where that promised a gain, this state lies 3.9 meV per magnetic atom below parallel spins. Relaxing this order promised next to no gain, so its structure is the one to which the parallel start relaxed. The order that is lowest in the list ends 0.1 meV per magnetic atom above this one. The list leaves out further states, from +0.1 up. The atoms that count as magnetic here are 3/5 of the Sc."]}}